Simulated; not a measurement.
{"formula": "Cu2ZrF8", "space_group": "I222", "property": "magnetic ordering temperature, exchange couplings and magnons", "method": {"name": "r²SCAN+U (U = 3 eV on Cu) fit to collinear orders' energies, with a classical Monte Carlo", "program": "The DFT code and UppASD 6.0.2", "known_error": "Our tests had too few crystals with such spins to give its error."}, "notes": ["The couplings are from the energies of collinear orders, with the relaxed crystal held. 15 runs were made, in cells of up to 22 atoms. The k-meshes have 36 to 72 points.", "The Curie–Weiss temperature is much rougher than an ordering temperature, and can have the wrong sign where couplings compete.", "With the same couplings, quantum spins S would have mean-field and Curie–Weiss temperatures (S + 1)/S times as large as these classical ones.", "With a U the couplings and magnons may still be too strong. Classical spins order too low, which can hide that in the temperature.", "The remaining notes are on the crystal's structure and ground state.", "In our tests on five chlorides and bromides, the gap in r²SCAN with a U was up to 1.5 eV too narrow. We have tested no fluoride, whose gap may be several eV too narrow.", "r²SCAN+U can choose the wrong magnetic order, or give one to a crystal that really has none."], "values": {"neel_temperature_K": null}, "structure": {"cell": {"a": 5.043, "b": 5.401, "c": 9.962}, "sites": [["Cu", "4i", 0, 0, 0.2784], ["Zr", "2b", 0.5, 0, 0], ["F", "8k", 0.184, 0.1953, 0.5931], ["F", "8k", 0.2314, 0.1391, 0.8534]], "relaxed_in": "r²SCAN+U (U = 3 eV on Cu)", "starting_structure": "a calculated one from the Alexandria database"}, "ground_state": {"method": "r²SCAN+U", "program": "dft", "energy_above_hull_meV_per_atom": 37, "magnetic_order": "antiferromagnetic"}, "notes_on_the_results": {"notes": ["Without a U, this fit gave KCuF₃ five times its measured temperature, so with spins on Cu none of the figures below is given as a value.", "They are fitted to E = −Σ J e·e over pairs of unit vectors, so a positive J favours parallel spins. There are 7 couplings, out to 6.2 Å, which take in those of longer bonds. Of the couplings, 1 is too small to tell from none, and taken as none. The fit misses the energies by 0.01 meV per spin, where those energies span 1.1 meV per spin. The spins are Cu 1.0 μB, by the orders' net moments.", "The chief couplings in meV, each with the first atom's number of such neighbours and how their spins lie: Cu–Cu +0.12 (4 at 3.74 Å, parallel), −0.10 (1 at 4.42 Å, opposed), −0.02 (2 at 5.40 Å, parallel), −0.03 (1 at 5.55 Å, opposed), −0.10 (4 at 6.20 Å, opposed), −0.05 (4 at 6.20 Å, opposed).", "All of one atom's couplings add up to: Cu +1.14 meV. In such a sum each counts as positive where it favours this order. In the model, parallel spins lie 0.72 meV per spin above this order, with the structure held.", "In the model this order is stable against every small turn, so no spiral, canting or other order lies lower.", "In a classical Monte Carlo (UppASD) it orders at 3.6 K, against 4.4 K in mean field. The Curie–Weiss temperature is −1.2 K for these classical spins.", "Magnons, by UppASD's linear spin-wave theory without anisotropy: their band is 3.3 meV wide, and long waves travel at 1.1 km/s in the fastest direction and 0.65 in the slowest."]}, "run_times": {"this_property": ["r²SCAN+U single point, 9 runs (spin-polarised): from 17 s (11 atoms, 72 k-points) to 54 s (22 atoms, 36 k-points) on 4 vCPUs (AMD EPYC), summing to 6.0 min.", "r²SCAN+U single point, 6 runs (22 atoms, 50 k-points, spin-polarised): 17 to 23 s each on 16 vCPUs, summing to 1.9 min.", "UppASD, classical Heisenberg Monte Carlo temperature scan with the model's ground state and spin waves (4 spins and 32 couplings per cell, supercells of some thousands of spins): 14 s on 16 vCPUs (Intel Xeon).", "Together these used 58 vCPU-minutes."]}}